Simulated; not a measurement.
{"formula": "Ba2GdInSe5", "space_group": "Cmc2_1", "property": "relaxed structure and formation energy", "method": {"name": "r²SCAN+rVV10", "program": "dft", "known_error": "On compounds with a large volume per atom in our tests, it missed measured formation enthalpies by 0.06 eV per atom and volumes by 1.7% on average. Its competing phases and elements may have used any of our builds. Put on one zero, their energies agreed within 0.13 meV per atom in nine of ten, but about one magnetic run in fifty ended in another state."}, "notes": ["A learned potential took the relaxation's first steps, and DFT finished it. No distortion of lower symmetry was looked for, except any that an order of spins or orbitals brings, so the crystal may be unstable against one.", "The hull is built from a list of measured and predicted phases of these elements, in the same method. Most of those were relaxed by a learned potential and then loosely by DFT, which in a few left the potential's cell as it was.", "A label such as Ba1 counts that element's sites, in the structure's order.", "Our list of phases has no other structure of this formula, so none was compared.", "Its gap is called direct or indirect in the zone of the magnetic cell, which is twice as large as the crystal's primitive cell and folds its bands.", "The gap in r²SCAN+rVV10 is typically 20 to 30% too narrow, by our tests.", "r²SCAN+rVV10 can choose the wrong magnetic order, or give one to a crystal that really has none."], "values": {"formation_energy_eV_per_atom": -1.924, "energy_above_hull_meV_per_atom": 0, "cohesive_energy_eV_per_atom": 4.69, "band_gap_eV": 1.55, "gap_is_direct": true, "least_direct_gap_eV": 1.55, "density_g_per_cm3": 5.81, "volume_Å3_per_atom": 29.9, "magnetic_order": "antiferromagnetic", "kind_of_order_is_decided_in_this_method": true, "net_moment_μB_per_formula_unit": 0.0, "dimensions_of_bonding": 3, "is_polar": true, "nearest_neighbours_Å": {"In–Se": 2.52, "Gd–Se": 2.78, "Ba–Se": 3.26}, "neighbours": {"Ba1 and Ba2": "8 Se at 3.26 to 3.84 Å", "Gd": "6 Se at 2.78 to 3.08 Å [GdSe₆ octahedron, uneven bonds, angles 84 to 97°]", "In": "4 Se (1 at 2.52, 2 at 2.62 and 1 at 2.70 Å) [InSe₄, with angles of 95, 102, 110 and 121°]", "Se1": "2 In at 2.62 Å (110° apart), 1 Gd at 3.08 Å and 2 Ba at 3.58 and 3.84 Å", "Se2": "2 Gd at 2.86 Å (97° apart) and 3 Ba (1 at 3.30 and 2 at 3.31 Å)", "Se3": "1 In at 2.70 Å, 2 Gd at 2.96 Å and 3 Ba (1 at 3.50 and 2 at 3.52 Å)", "Se4": "1 Gd at 2.78 Å and 4 Ba (2 at 3.26 and 2 at 3.29 Å)", "Se5": "1 In at 2.52 Å and 4 Ba (2 at 3.27 and 2 at 3.34 Å)"}, "shortest_distances_of_other_pairs_Å": {"Gd–In": 3.84}, "lowest_mixture_of_other_formulas": [{"formula": "Ba2In2Se5", "space_group": "Pbca", "share_of_atoms": 0.5, "formation_energy_eV_per_atom": -1.519, "structure_is_from": "the Materials Project"}, {"formula": "BaGd2Se4", "space_group": "Pnma", "share_of_atoms": 0.389, "formation_energy_eV_per_atom": -2.283, "structure_is_from": "the Materials Project"}, {"formula": "BaSe", "space_group": "Fm-3m", "share_of_atoms": 0.111, "formation_energy_eV_per_atom": -2.395, "structure_is_from": "the Materials Project"}], "energy_above_that_mixture_meV_per_atom": -11}, "measured": ["Measured at 153 K: a = 4.269 Å, b = 18.790 Å and c = 13.269 Å (Yin et al., Inorganic Chemistry, 2012; COD 4329521). The relaxed volume is 1.1% larger. In the measured cell, the relaxed fractional coordinates put every atom within 0.02 Å of its measured place.", "Measured: band gap 2.24 eV (diffuse reflectance).", "Measured: volume 29.57 Å³/atom (153 K, diffraction)."], "structure": {"cell": {"a": 4.289, "b": 18.856, "c": 13.31}, "sites": [["Ba", "4a", 0, 0.1169, 0], ["Ba", "4a", 0, 0.1318, 0.3677], ["Gd", "4a", 0, 0.2106, 0.6645], ["In", "4a", 0, 0.4483, 0.2447], ["Se", "4a", 0, 0.049, 0.6316], ["Se", "4a", 0, 0.291, 0.0228], ["Se", "4a", 0, 0.3136, 0.3144], ["Se", "4a", 0, 0.3576, 0.6813], ["Se", "4a", 0, 0.4949, 0.9164]], "relaxed_in": "r²SCAN+rVV10", "before_relaxation": {"source": "a measured one from the Crystallography Open Database", "space_group": "Cmc2_1", "cell": {"a": 4.269, "b": 18.79, "c": 13.269}, "sites": [["Ba", "4a", 0, 0.1166, 0], ["Ba", "4a", 0, 0.1319, 0.3678], ["Gd", "4a", 0, 0.2109, 0.664], ["In", "4a", 0, 0.4485, 0.2447], ["Se", "4a", 0, 0.0491, 0.6321], ["Se", "4a", 0, 0.2909, 0.0217], ["Se", "4a", 0, 0.3138, 0.314], ["Se", "4a", 0, 0.3581, 0.6814], ["Se", "4a", 0, 0.495, 0.9157]]}}, "notes_on_the_results": {"notes": ["Through its 8 Se, Ba1 shares faces with 3 Ba, edges with 3 Ba, 3 Gd and 2 In, and corners with 4 Ba, 3 Gd and 2 In. Through its 8 Se, Ba2 shares faces with 3 Ba and 1 Gd, edges with 3 Ba and 2 Gd, and corners with 4 Ba, 2 Gd and 5 In. Through its 6 Se, Gd shares a face with 1 Ba, edges with 5 Ba, 2 Gd and 2 In, and corners with 5 Ba. Through its 4 Se, In shares edges with 2 Ba and 2 Gd, and corners with 7 Ba and 2 In (In–Se–In 110°).", "The formation energy is relative to bcc Ba, ferromagnetic hcp Gd, fcc In and trigonal Se.", "The relaxed crystal is itself among the listed phases, and the Materials Project or the COD lists a sample in its space group."]}, "run_times": {"relaxation_and_ground_state": ["r²SCAN+rVV10 single point, 4 runs (18 atoms, spin-polarised): from 34 s (20 k-points) to 50 s (24 k-points, light settings) on 4 vCPUs, summing to 2.9 min.", "r²SCAN+rVV10 single point, 8 runs (spin-polarised): from 14 s (18 atoms, 20 k-points, light settings) to 1.9 min (18 atoms, 80 k-points) on 16 vCPUs, summing to 5.9 min.", "r²SCAN+rVV10 relaxation (18 atoms, 20 k-points, spin-polarised, 6 steps): 25 s on 16 vCPUs (AMD EPYC).", "r²SCAN+rVV10 single point with band energies, 2 runs (36 atoms, 40 k-points, spin-polarised): 51 s (bands at 5 k-points) and 2.6 min (bands at 55 k-points) on 16 vCPUs (AMD EPYC).", "Together these used 2.8 vCPU-hours."]}}